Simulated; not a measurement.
{"material": "P-31m Ta₂N(0001) on C2/m Nb₂Se(100)", "family": "joints between two conductors", "design": {"substrate": "Nb2Se", "film": "Ta2N", "fit": 1}, "method": "One abrupt interface between two stoichiometric slabs in vacuum, at 0 K, with the film strained to the substrate. Indices are on the axes of each space group's standard setting. Each crystal was relaxed beforehand in r²SCAN+rVV10 in VASP. The learned potential PET-MAD ranked its faces and endings, and with D3 chose the arrangement, and but for magnetic metals and some other magnets set the film's thinning and inner displacements and each slab's far face, which DFT holds as they are. r²SCAN+rVV10 in our DFT code (PAW, 480 eV, dipole correction) relaxed up to 6 Å on each side of the interface, and the same atoms of each slab alone, for up to three pairs of endings. The values are those of the pair with the highest work of separation less the cost of its two cuts, which is the potential's less what the bare slabs gain in DFT.", "check_against_measurements": {"summary": "The works were compared with published values for 30 pairs. The 6 pairs of solid elements, whose values rest on estimated surface energies, were 0.27 J/m² off (root mean square), but the 24 of a metal on a carbide, nitride or boride, mostly measured as liquid drops and then raised by 28% (the median by which the solid metals' calculated surface energies exceed their liquids' measured surface tensions), were 1.3 J/m² too high on average, and their differences hardly beat predicting none (1.15 against 1.26 J/m²). The work functions of 41 faces, nearly all of elements, were 0.31 eV off, and 0.11 eV too low on average. Works between other compounds, and the distance, are unchecked. About a fifth of the library was added after this comparison: most of its magnets, ordered alloys and semimetals, every crystal of over 24 atoms, and those with Pr, Nd or a noble gas.", "properties": {"work of separation": {"bar": "missed, with an error in a change of 1.18 J/m², against a bar of 0.45 and 1.44 for predicting no change", "least_change_taken_as_resolved": "1.45 J/m²"}, "contact potential": {"bar": "missed, with an error in a change of 0.41 eV, against a bar of 0.30 and 0.82 for predicting no change", "least_change_taken_as_resolved": "0.45 eV"}}}, "warnings": ["Nothing tests how far the two crystals would react in time, or whether this interface could be grown. Other faces, endings or oxygen contents can give very different values."], "substrate": {"formula": "Nb2Se", "space_group": "C2/m", "lattice_lengths_A": [13.995, 3.426, 9.312], "face": "(100)", "cells_in_the_ending": 1, "outer_planes_before_relaxing": "Nb₂Se, Se at 0.9 Å, Nb at 2.0 Å, Nb₂ at 2.4 Å", "on_the_relaxed_bare_face": "each element's outermost atom lies at a depth of 0.0 Å for Se and 0.2 Å for Nb", "bare_work_function_eV": 4.02}, "film": {"formula": "Ta2N", "space_group": "P-31m", "lattice_lengths_A": [5.279, 5.279, 4.923], "face": "(0001)", "cells_in_the_ending": 1, "outer_planes_before_relaxing": "Ta₃, N at 1.2 Å, Ta₃ at 2.4 Å", "on_the_relaxed_bare_face": "each element's outermost atom lies at a depth of 0.0 Å for Ta and 1.2 Å for N", "note": "The lattice lengths are the unstrained crystal's, and the bare levels the strained film's.", "bare_work_function_eV": 4.95}, "fit": "4 cells of Ta₂N(0001) on 3 of Nb₂Se(100), with [1-100] along [001], in 95.7 Å² and 180 atoms; the film is strained by +1.8% and −2.6% in the plane and +0.7% along its normal", "values": {"work_of_separation_J_per_m2": 3.2, "shortest_distance_across_A": 2.5, "contact_potential_eV": 0.94}, "standard_errors": {}, "definitions": {"work_of_separation_J_per_m2": "The energy to part the interface into two relaxed slabs, with the film still strained.", "shortest_distance_across_A": "The shortest distance between an atom of the substrate and one of the film.", "contact_potential_eV": "The film's work function less the substrate's, on the bare faces that join."}, "search": ["the learned potential PET-MAD, with D3's dispersion, relaxed 32 placings of 3 pairs of endings, and has a work of separation of 3.78 J/m² for this one", "Nb₂Se ends, before relaxing and in one cell of its face, in Nb₂Se, Se at 0.9 Å, Nb at 2.0 Å, Nb₂ at 2.4 Å", "Ta₂N ends, before relaxing and in one cell of its face, in Ta₃, N at 1.2 Å, Ta₃ at 2.4 Å"], "other_endings": ["in the same DFT with Ta₂N ending in N, Ta₃ at 1.2 Å, N at 2.5 Å (the cut goes through a plane of N₂, and leaves it partly filled, with N), which ranks 0.38 J/m² behind: contact potential +0.84 eV and work of separation 2.61 J/m², with a bare work function of 4.85 eV for Ta₂N and N–Nb nearest across (its joined cell's furthest atom, of N, moved 0.44 Å)", "in the same DFT with Ta₂N ending in N₂, Ta₃ at 1.2 Å, N at 2.5 Å, which ranks 1.29 J/m² behind: contact potential +0.88 eV and work of separation 1.94 J/m², with a bare work function of 4.89 eV for Ta₂N and N–Nb nearest across (its joined cell's furthest atom, of Nb, moved 0.60 Å)"], "bonding": "shortest distance across 2.50 Å (Ta–Se, the film's atom first); contacts within 1.17 times their covalent radii and 0.7 Å of both atoms' shortest: Ta–Se 10.4 per nm² at 2.50–3.39 Å, Ta–Nb 16.7 per nm² at 2.67–3.46 Å", "structure": {"cell_A": [[0.0, 9.312, 0.0], [-10.279, 0.0, 0.0], [0.0, 0.0, 40.96]], "symbols": "Se Nb Nb Se Nb Nb Nb Nb Se Nb Nb Se Se Nb Nb Se Nb Nb Nb Nb Se Nb Nb Se Se Nb Nb Se Nb Nb Nb Nb Se Nb Nb Se Se Nb Nb Se Nb Nb Nb Nb Se Nb Nb Se Se Nb Nb Se Nb Nb Nb Nb Se Nb Nb Se Se Nb Nb Se Nb Nb Nb Nb Se Nb Nb Se N N Ta Ta Ta N Ta Ta Ta N N Ta Ta Ta N Ta Ta Ta N N Ta Ta Ta N Ta Ta Ta N N Ta Ta Ta N Ta Ta Ta N N Ta Ta Ta N Ta Ta Ta N N Ta Ta Ta N Ta Ta Ta N N Ta Ta Ta N Ta Ta Ta N N Ta Ta Ta N Ta Ta Ta N N Ta Ta Ta N Ta Ta Ta N N Ta Ta Ta N Ta Ta Ta N N Ta Ta Ta N Ta Ta Ta N N Ta Ta Ta N Ta Ta Ta", "substrate_atoms": 72, "positions_from_the_learned_potential_A": [[-5.14, 2.31, 6.8], [-6.85, 4.33, 6.96], [-5.14, 6.53, 7.3], [-6.85, 8.54, 7.67], [-6.85, 1.6, 8.79], [-5.14, 3.94, 9.16], [-3.43, 6.26, 9.46], [-5.14, 8.63, 9.74], [-5.14, 1.71, 10.8], [-6.85, 3.66, 11.58], [-5.14, 5.97, 11.6], [-3.43, 7.96, 11.73], [-3.43, 1.97, 13.84], [-5.14, 3.96, 13.96], [-3.43, 6.27, 13.99], [-5.11, 8.26, 14.69], [-5.12, 1.37, 15.84], [-6.83, 3.67, 16.15], [-5.16, 6.01, 16.34], [-3.42, 8.31, 16.7], [-3.45, 1.34, 17.96], [-5.04, 3.41, 18.45], [-3.42, 5.86, 18.59], [-5.21, 7.82, 18.81], [-1.71, 2.31, 6.8], [-3.43, 4.33, 6.96], [-1.71, 6.53, 7.3], [-3.43, 8.54, 7.67], [-3.42, 1.6, 8.79], [-1.71, 3.94, 9.16], [-10.28, 6.26, 9.46], [-1.71, 8.63, 9.74], [-1.71, 1.71, 10.8], [-3.43, 3.66, 11.58], [-1.71, 5.97, 11.6], [-0.0, 7.96, 11.73], [-0.0, 1.97, 13.84], [-1.71, 3.96, 13.96], [-0.0, 6.27, 13.99], [-1.74, 8.25, 14.69], [-1.73, 1.36, 15.84], [-3.43, 3.7, 16.19], [-1.68, 6.0, 16.34], [-0.03, 8.37, 16.64], [-0.03, 1.36, 18.01], [-1.79, 3.31, 18.41], [-10.16, 5.71, 18.6], [-1.62, 7.8, 18.78], [-8.57, 2.31, 6.8], [-0.0, 4.33, 6.96], [-8.56, 6.53, 7.3], [-0.0, 8.54, 7.67], [-10.28, 1.6, 8.79], [-8.57, 3.94, 9.16], [-6.85, 6.26, 9.46], [-8.57, 8.63, 9.74], [-8.57, 1.71, 10.8], [-10.28, 3.66, 11.58], [-8.57, 5.97, 11.6], [-6.85, 7.96, 11.73], [-6.85, 1.97, 13.84], [-8.57, 3.96, 13.96], [-6.85, 6.27, 13.99], [-8.56, 8.26, 14.7], [-8.57, 1.39, 15.87], [-0.02, 3.66, 16.15], [-8.56, 5.96, 16.32], [-6.81, 8.38, 16.65], [-6.82, 1.42, 17.95], [-8.58, 3.25, 18.49], [-6.97, 5.74, 18.57], [-8.56, 7.82, 18.42], [-2.44, 3.24, 34.16], [-10.14, 4.8, 34.16], [-9.35, 6.35, 33.23], [-9.3, 3.28, 33.18], [-1.59, 4.76, 33.18], [-10.2, 1.69, 31.95], [-0.77, 6.34, 30.75], [-8.49, 4.79, 30.77], [-0.78, 3.24, 30.77], [-2.5, 3.26, 29.52], [-10.21, 4.77, 29.52], [-9.36, 6.34, 28.27], [-9.36, 3.23, 28.25], [-1.64, 4.8, 28.25], [-10.21, 1.69, 27.04], [-0.78, 6.35, 25.81], [-8.5, 4.78, 25.84], [-0.8, 3.23, 25.82], [-2.52, 3.24, 24.56], [-10.21, 4.76, 24.57], [-9.34, 6.35, 23.39], [-9.36, 3.21, 23.28], [-1.66, 4.82, 23.37], [-10.25, 1.71, 22.05], [-0.82, 6.45, 21.0], [-8.53, 4.84, 20.9], [-0.72, 3.38, 20.88], [-7.58, 3.24, 34.16], [-5.0, 4.8, 34.16], [-4.21, 6.35, 33.23], [-4.16, 3.28, 33.18], [-6.73, 4.76, 33.18], [-5.06, 1.69, 31.95], [-5.91, 6.34, 30.75], [-3.35, 4.79, 30.77], [-5.92, 3.24, 30.77], [-7.64, 3.26, 29.52], [-5.07, 4.77, 29.52], [-4.22, 6.34, 28.27], [-4.22, 3.23, 28.25], [-6.78, 4.8, 28.25], [-5.07, 1.69, 27.04], [-5.93, 6.34, 25.81], [-3.37, 4.79, 25.83], [-5.94, 3.23, 25.83], [-7.66, 3.24, 24.56], [-5.08, 4.75, 24.57], [-4.23, 6.35, 23.38], [-4.23, 3.2, 23.26], [-6.81, 4.8, 23.34], [-5.09, 1.66, 22.04], [-5.83, 6.22, 20.94], [-3.35, 4.67, 20.96], [-6.18, 3.18, 20.91], [-5.01, 7.9, 34.16], [-2.43, 0.14, 34.16], [-1.64, 1.7, 33.23], [-1.6, 7.93, 33.18], [-4.16, 0.1, 33.18], [-2.49, 6.35, 31.95], [-3.34, 1.69, 30.75], [-0.78, 0.13, 30.77], [-3.35, 7.89, 30.77], [-5.07, 7.92, 29.52], [-2.5, 0.12, 29.52], [-1.66, 1.69, 28.27], [-1.65, 7.89, 28.25], [-4.21, 0.14, 28.25], [-2.5, 6.34, 27.04], [-3.36, 1.69, 25.79], [-0.8, 0.15, 25.82], [-3.36, 7.9, 25.83], [-5.08, 7.93, 24.57], [-2.52, 0.14, 24.55], [-1.66, 1.69, 23.29], [-1.66, 7.89, 23.35], [-4.23, 0.15, 23.26], [-2.57, 6.34, 22.17], [-3.44, 1.74, 20.66], [-0.93, 0.22, 20.79], [-3.42, 7.91, 20.9], [-10.15, 7.9, 34.16], [-7.57, 0.14, 34.16], [-6.78, 1.7, 33.23], [-6.73, 7.93, 33.18], [-9.3, 0.1, 33.18], [-7.63, 6.35, 31.95], [-8.48, 1.69, 30.75], [-5.92, 0.13, 30.77], [-8.49, 7.89, 30.77], [-10.21, 7.92, 29.52], [-7.64, 0.12, 29.52], [-6.79, 1.69, 28.27], [-6.79, 7.89, 28.25], [-9.35, 0.14, 28.25], [-7.64, 6.34, 27.04], [-8.51, 1.68, 25.8], [-5.94, 0.14, 25.82], [-8.5, 7.9, 25.83], [-10.21, 7.93, 24.56], [-7.67, 0.12, 24.55], [-6.77, 1.67, 23.35], [-6.8, 7.91, 23.31], [-9.38, 0.16, 23.25], [-7.62, 6.35, 22.16], [-8.55, 1.54, 20.79], [-5.99, 0.09, 20.87], [-8.54, 7.81, 20.89]], "relaxed_positions_A": [[-5.14, 2.31, 6.8], [-6.85, 4.33, 6.96], [-5.14, 6.53, 7.3], [-6.85, 8.54, 7.67], [-6.85, 1.6, 8.79], [-5.14, 3.94, 9.16], [-3.43, 6.26, 9.46], [-5.14, 8.63, 9.74], [-5.14, 1.71, 10.8], [-6.85, 3.66, 11.58], [-5.14, 5.97, 11.6], [-3.43, 7.96, 11.73], [-3.43, 1.97, 13.84], [-5.14, 3.96, 13.96], [-3.43, 6.27, 13.99], [-5.11, 8.26, 14.71], [-5.11, 1.38, 15.87], [-6.82, 3.69, 16.17], [-5.15, 5.99, 16.35], [-3.42, 8.31, 16.72], [-3.46, 1.34, 18.01], [-5.01, 3.45, 18.51], [-3.4, 5.88, 18.68], [-5.23, 7.76, 18.86], [-1.71, 2.31, 6.8], [-3.43, 4.33, 6.96], [-1.71, 6.53, 7.3], [-3.43, 8.54, 7.67], [-3.42, 1.6, 8.79], [-1.71, 3.94, 9.16], [-10.28, 6.26, 9.46], [-1.71, 8.63, 9.74], [-1.71, 1.71, 10.8], [-3.43, 3.66, 11.58], [-1.71, 5.97, 11.6], [0.0, 7.96, 11.73], [0.0, 1.97, 13.84], [-1.71, 3.96, 13.96], [0.0, 6.27, 13.99], [-1.74, 8.25, 14.7], [-1.76, 1.36, 15.85], [-3.42, 3.71, 16.21], [-1.69, 5.98, 16.35], [-0.04, 8.35, 16.69], [-0.02, 1.4, 17.92], [-1.82, 3.35, 18.43], [-10.17, 5.71, 18.62], [-1.6, 7.79, 18.84], [-8.57, 2.31, 6.8], [-0.0, 4.33, 6.96], [-8.56, 6.53, 7.3], [-0.0, 8.54, 7.67], [-10.28, 1.6, 8.79], [-8.57, 3.94, 9.16], [-6.85, 6.26, 9.46], [-8.57, 8.63, 9.74], [-8.57, 1.71, 10.8], [-10.28, 3.66, 11.58], [-8.57, 5.97, 11.6], [-6.85, 7.96, 11.73], [-6.85, 1.97, 13.84], [-8.57, 3.96, 13.96], [-6.85, 6.27, 13.99], [-8.56, 8.26, 14.74], [-8.56, 1.39, 15.85], [-0.03, 3.68, 16.16], [-8.56, 5.95, 16.33], [-6.81, 8.37, 16.7], [-6.83, 1.44, 17.96], [-8.59, 3.26, 18.49], [-6.97, 5.72, 18.6], [-8.57, 7.81, 18.48], [-2.39, 3.14, 34.22], [-10.09, 4.69, 34.22], [-9.3, 6.25, 33.3], [-9.25, 3.17, 33.24], [-1.54, 4.66, 33.25], [-10.14, 1.58, 32.02], [-0.72, 6.24, 30.81], [-8.44, 4.69, 30.84], [-0.73, 3.13, 30.83], [-2.44, 3.16, 29.58], [-10.15, 4.67, 29.58], [-9.31, 6.24, 28.34], [-9.3, 3.13, 28.31], [-1.59, 4.69, 28.31], [-10.16, 1.58, 27.1], [-0.78, 6.24, 25.86], [-8.49, 4.68, 25.9], [-0.78, 3.14, 25.9], [-2.51, 3.15, 24.63], [-10.19, 4.65, 24.64], [-9.34, 6.24, 23.43], [-9.34, 3.12, 23.33], [-1.64, 4.69, 23.42], [-10.23, 1.59, 22.12], [-0.82, 6.36, 21.06], [-8.57, 4.73, 20.96], [-0.75, 3.28, 20.95], [-7.52, 3.14, 34.22], [-4.95, 4.69, 34.22], [-4.16, 6.25, 33.3], [-4.11, 3.17, 33.24], [-6.68, 4.66, 33.25], [-5.0, 1.58, 32.02], [-5.86, 6.24, 30.81], [-3.3, 4.69, 30.84], [-5.87, 3.13, 30.83], [-7.58, 3.16, 29.58], [-5.01, 4.67, 29.58], [-4.17, 6.24, 28.34], [-4.16, 3.13, 28.31], [-6.73, 4.69, 28.31], [-5.02, 1.58, 27.1], [-5.93, 6.25, 25.85], [-3.36, 4.69, 25.9], [-5.92, 3.14, 25.91], [-7.63, 3.15, 24.63], [-5.06, 4.64, 24.64], [-4.21, 6.24, 23.44], [-4.21, 3.12, 23.33], [-6.78, 4.68, 23.4], [-5.09, 1.56, 22.12], [-5.79, 6.02, 20.97], [-3.36, 4.55, 21.02], [-6.2, 3.06, 20.98], [-4.95, 7.8, 34.22], [-2.38, 0.03, 34.22], [-1.59, 1.59, 33.3], [-1.54, 7.83, 33.24], [-4.11, -0.0, 33.25], [-2.43, 6.24, 32.02], [-3.29, 1.58, 30.81], [-0.73, 0.03, 30.84], [-3.3, 7.79, 30.83], [-5.01, 7.81, 29.58], [-2.44, 0.01, 29.58], [-1.6, 1.58, 28.34], [-1.59, 7.79, 28.31], [-4.16, 0.04, 28.31], [-2.45, 6.24, 27.1], [-3.35, 1.59, 25.85], [-0.78, 0.03, 25.9], [-3.35, 7.8, 25.9], [-5.06, 7.84, 24.63], [-2.49, 0.03, 24.63], [-1.63, 1.6, 23.39], [-1.65, 7.79, 23.41], [-4.19, 0.05, 23.34], [-2.55, 6.23, 22.24], [-3.46, 1.66, 20.76], [-0.99, 0.05, 21.04], [-3.46, 7.83, 20.99], [-10.09, 7.8, 34.22], [-7.52, 0.03, 34.22], [-6.73, 1.59, 33.3], [-6.68, 7.83, 33.24], [-9.25, -0.0, 33.25], [-7.57, 6.24, 32.02], [-8.43, 1.58, 30.81], [-5.87, 0.03, 30.84], [-8.44, 7.79, 30.83], [-10.15, 7.81, 29.58], [-7.58, 0.01, 29.58], [-6.74, 1.58, 28.34], [-6.73, 7.79, 28.31], [-9.3, 0.04, 28.31], [-7.59, 6.24, 27.1], [-8.49, 1.58, 25.84], [-5.92, 0.03, 25.89], [-8.48, 7.8, 25.9], [-10.19, 7.82, 24.63], [-7.63, -0.0, 24.62], [-6.77, 1.58, 23.42], [-6.76, 7.79, 23.35], [-9.33, 0.03, 23.33], [-7.61, 6.23, 22.21], [-8.56, 1.44, 20.83], [-6.04, -0.02, 20.99], [-8.54, 7.71, 20.97]], "largest_force_eV_per_A": 0.029}, "run_times": ["structure search with the learned potential PET-MAD and D3 (180 atoms): 379 s on 16 vCPUs (AMD EPYC).", "r²SCAN+rVV10 relaxation of a slab in our DFT code, 7 runs (72 to 180 atoms): 66 to 1,274 s each on 16 vCPUs (AMD EPYC).", "r²SCAN+rVV10 single point of a slab in our DFT code, 3 runs (180 atoms): 235 to 364 s each on 60 vCPUs (AMD EPYC, Intel Xeon).", "r²SCAN+rVV10 single point of a slab in our DFT code, 4 runs (72 to 108 atoms): 59 to 233 s each on 16 vCPUs (AMD EPYC)."]}